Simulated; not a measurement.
{"formula": "LaIr4B4", "space_group": "P4_2/n", "property": "orbital make-up of the electronic states", "method": {"name": "r²SCAN, with Löwdin's projections of the states", "program": "our DFT code", "known_error": "In our tests on 61 crystals, our DFT code and VASP agreed within 0.05 eV on a centre and 1 point on a share nine times in ten, but another choice of orbitals often changes a share by 10 to 60% of itself, and typically moves a centre by 0.1 eV, or by 0.3 for an early metal's d and 0.7 for a metal's p."}, "notes": ["Our DFT code projects the states on free atoms' orbitals, made orthogonal by Löwdin's method, and our own script averages over energy, so counts and shares are approximate.", "A shell's centre is the mean energy of the middle 80% of its filled states, over all its element's atoms, and its marks are the means around their 10% and 90% points. Its count includes its share of the bonds, so a formally empty shell has one too.", "Energies are from the Fermi level, and states are counted down to −12 eV, or −17 for La 5d and B 2p. A shell may have gaps between its marks, so its centre is a mean and needn't be a level. Weight in a distant band can pull a mark far out, and the centre too.", "Densities of states are of both spins, and are converged to about 5%, except beside narrow peaks and in dips. Those at the Fermi level are averaged over about 0.1 eV, so beside a steep edge they take in its tail.", "The rest of the states lies in shells that aren't named, such as most elements' outer s, or in no orbital, as between the atoms. Most metals' empty p shells aren't projected on, so their neighbours' counts and shares take in part of that weight.", "The d shell of La is wide enough to take in part of the neighbours' states, so its weight in the filled states and at the Fermi level can be too high.", "The f shell of La is empty in the free atom, so its count is mixed in from other states, and its weight in the filled states and at the Fermi level depends much on the projection.", "These states are calculated without spin–orbit coupling, which would split Ir 5d.", "The remaining notes are on the crystal's structure and ground state.", "A real form can lie above another if it is made at high pressure or temperature. DFT can also misrank two forms, as r²SCAN puts rutile above anatase, and hcp Co above bcc."], "caution": "The crystal's structure or ground state is in some doubt; see the notes after the results.", "values": {"filled_shells": {"La 5d": {"electrons_per_atom": 2.0, "centre_eV": -3.57, "lower_mark_eV": -9.1, "upper_mark_eV": -0.6}, "La 4f": {"electrons_per_atom": 0.2, "centre_eV": -2.38, "lower_mark_eV": -6.6, "upper_mark_eV": -0.3}, "Ir 5d": {"electrons_per_atom": 7.8, "centre_eV": -4.0, "lower_mark_eV": -7.2, "upper_mark_eV": -1.3}, "B 2p": {"electrons_per_atom": 2.4, "centre_eV": -5.24, "lower_mark_eV": -8.8, "upper_mark_eV": -1.9}}, "states_at_the_fermi_level_per_eV_per_atom": 0.25, "mean_states_per_eV_per_atom_in_ranges_from_the_fermi_level": {"−1.5 to 0 eV": 0.38, "−0.3 to 0 eV": 0.32, "0 to 0.3 eV": 0.24, "0 to 1.5 eV": 0.35}, "shares_at_the_fermi_level_percent": {"Ir 5d": 60, "B 2p": 17, "La 5d": 12, "La 4f": 2, "the rest": 8}, "states_at_the_fermi_level_per_eV_per_atom_of_its_element": {"La 5d": 0.27, "La 4f": 0.041, "Ir 5d": 0.34, "B 2p": 0.095}}, "structure": {"origin_choice": 2, "cell": {"a": 7.717, "c": 3.96}, "sites": [["La", "2a", 0.25, 0.25, 0.25], ["Ir", "8g", 0.0909, 0.6408, 0.1438], ["B", "8g", 0.0296, 0.9082, 0.1445]], "relaxed_in": "r²SCAN", "starting_structure": "a measured one from the Crystallography Open Database"}, "ground_state": {"method": "r²SCAN", "program": "our DFT code", "energy_above_hull_meV_per_atom": 10, "magnetic_order": "none"}, "notes_on_the_results": {"notes": ["Within 1.5 eV of the Fermi level the density of states, per eV and atom and averaged over about 0.1 eV, is highest (0.62) at the lower end of that range. Within 1.5 eV of the Fermi level it is lowest (0.14) at −0.85 eV.", "The remaining notes are on the crystal's structure and ground state.", "The crystal lies 10 meV per atom above another structure of this formula, one from our own calculations in space group P-1."]}, "run_times": {"this_property": ["Our DFT code, r²SCAN single point with density of states (18 atoms, 225 k-points, 1,377-point k-mesh for the density of states): 29 s on 16 vCPUs (AMD EPYC)."]}}